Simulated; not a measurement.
{"formula": "Cu5Au4Zn2", "space_group": "P2/m", "property": "relaxed structure and formation energy", "method": {"name": "r²SCAN", "program": "our DFT code", "known_error": "On alloys and other crystals with few anions or none in our tests, it missed measured formation enthalpies by 0.05 eV per atom and volumes by 1.5% on average. Its competing phases and elements may have used any of our builds. Put on one zero, their energies agreed within 0.13 meV per atom in nine of ten, but about one magnetic run in fifty ended in another state."}, "notes": ["A learned potential took the relaxation's first steps, and DFT finished it. No distortion of lower symmetry was looked for, except any that an order of spins or orbitals brings, so the crystal may be unstable against one.", "The values with spin–orbit coupling rest on a further run, with no atom moved. All the others leave it out. In our tests on six compounds, our DFT code and VASP differed by 0.01 eV per atom on average in the coupling's effect on the formation energy.", "The hull is built from a list of measured and predicted phases of these elements, in the same method. Most of those were relaxed by a learned potential and then loosely by DFT, which in a few left the potential's cell as it was.", "In our tests the cohesive energies of 22 transition metals missed by 0.4 eV per atom on average, and a compound carries its elements' errors in proportion.", "The states at the Fermi level are averaged over about 0.1 eV.", "A label such as Cu1 counts that element's sites, in the structure's order.", "The formation energy is relative to fcc Cu, fcc Au and hcp Zn.", "Our list of phases has no other structure of this formula, so none was compared."], "values": {"formation_energy_eV_per_atom": -0.033, "energy_above_hull_meV_per_atom": 81, "cohesive_energy_eV_per_atom": 3.32, "band_gap_eV": 0.0, "states_at_fermi_level_per_eV_per_atom": 0.28, "unenhanced_sommerfeld_coefficient_mJ_per_K2_per_mol_of_atoms": 0.66, "density_g_per_cm3": 12.99, "volume_Å3_per_atom": 14.37, "magnetic_order": "none", "formation_energy_with_spin_orbit_eV_per_atom": -0.047, "band_gap_with_spin_orbit_eV": 0.0, "states_at_fermi_level_with_spin_orbit_per_eV_per_atom": 0.29, "dimensions_of_bonding": 3, "is_polar": false, "nearest_neighbours_Å": {"Cu–Zn": 2.49, "Cu–Cu": 2.5, "Cu–Au": 2.65}, "neighbours": {"Cu1": "6 Cu (2 at 2.50, 2 at 2.51 and 2 at 2.78 Å) and 4 Au at 2.65 Å", "Cu2": "1 Zn at 2.49 Å, 4 Cu (1 at 2.51, 1 at 2.54 and 2 at 2.78 Å) and 6 Au (2 at 2.68, 2 at 2.80 and 2 at 2.88 Å)", "Cu3": "4 Cu (1 at 2.50, 1 at 2.54 and 2 at 2.78 Å), 1 Zn at 2.51 Å and 6 Au (2 at 2.69, 2 at 2.76 and 2 at 2.87 Å)", "Au1": "6 Cu (2 at 2.68, 2 at 2.76 and 2 at 2.88 Å), 4 Zn (2 at 2.74 and 2 at 2.75 Å) and 3 Au (2 at 2.78 and 1 at 2.98 Å)", "Au2": "8 Cu at 2.65 to 2.87 Å, 2 Zn at 2.66 Å and 3 Au (2 at 2.78 and 1 at 3.04 Å)", "Zn": "2 Cu at 2.49 and 2.51 Å, 3 Zn (1 at 2.55 and 2 at 2.78 Å) and 6 Au (2 at 2.66, 2 at 2.74 and 2 at 2.75 Å)"}, "lowest_mixture_of_other_formulas": [{"formula": "CuAu2Zn", "space_group": "Fm-3m", "share_of_atoms": 0.455, "formation_energy_eV_per_atom": -0.153, "structure_is_from": "the Materials Project"}, {"formula": "Cu3Au", "space_group": "Pm-3m", "share_of_atoms": 0.273, "formation_energy_eV_per_atom": -0.041, "structure_is_from": "the Materials Project"}, {"formula": "Cu2AuZn", "space_group": "P4/mmm", "share_of_atoms": 0.273, "formation_energy_eV_per_atom": -0.124, "structure_is_from": "Alexandria"}], "energy_above_that_mixture_meV_per_atom": 81}, "structure": {"cell": {"a": 6.593, "b": 2.78, "c": 8.643, "beta": 93.88}, "sites": [["Cu", "1a", 0, 0, 0], ["Cu", "2m", 0.0613, 0, 0.2895], ["Cu", "2m", 0.2988, 0, 0.8362], ["Au", "2n", 0.2158, 0.5, 0.564], ["Au", "2n", 0.3227, 0.5, 0.1036], ["Zn", "2m", 0.4341, 0, 0.3576]], "relaxed_in": "r²SCAN", "before_relaxation": {"source": "a calculated one from the Alexandria database", "space_group": "P2/m", "cell": {"a": 6.705, "b": 2.83, "c": 8.702, "beta": 93.76}, "sites": [["Cu", "1a", 0, 0, 0], ["Cu", "2m", 0.0624, 0, 0.292], ["Cu", "2m", 0.2978, 0, 0.8359], ["Au", "2n", 0.2167, 0.5, 0.5649], ["Au", "2n", 0.3222, 0.5, 0.1032], ["Zn", "2m", 0.4339, 0, 0.3577]]}}, "notes_on_the_results": {"notes": ["No lower state came from starting with parallel spins."]}, "run_times": {"relaxation_and_ground_state": ["The learned potential PET-MAD, first guess at the structure, which DFT may not use (11 atoms): 10 s on 4 vCPUs (AMD EPYC).", "Our DFT code, r²SCAN single point, 2 runs (11 atoms): 14 s (60 k-points, spin-polarised) and 19 s (192 k-points, light settings) on 4 vCPUs (Intel Xeon).", "Our DFT code, r²SCAN single point, 3 runs (11 atoms): from 10 s (192 k-points, spin-polarised, light settings) to 18 s (540 k-points) on 16 vCPUs (Intel Xeon), summing to 40 s.", "Our DFT code, r²SCAN relaxation, 2 runs (11 atoms): 8 s (264 k-points, 4 steps) and 15 s (540 k-points, 5 steps) on 16 vCPUs (AMD EPYC).", "Our DFT code, r²SCAN single point with band energies (11 atoms, 280 k-points, bands at 381 k-points): 23 s on 16 vCPUs (Intel Xeon).", "Our DFT code, r²SCAN single point with density of states (11 atoms, 165 k-points, 1,320-point k-mesh for the density of states): 18 s on 16 vCPUs (Intel Xeon).", "Our DFT code, r²SCAN+SOC single point with density of states (11 atoms, 165 k-points, 1,320-point k-mesh for the density of states): 63 s on 16 vCPUs (AMD EPYC).", "Together these used 47 vCPU-minutes."]}}